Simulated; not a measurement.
{"formula": "YbTaO4", "space_group": "C2/c", "property": "electric field gradients and quadrupole couplings", "method": {"name": "r²SCAN", "program": "dft", "known_error": "In our tests on 74 crystals, none a known magnet or with a U, 83 quadrupole couplings lay typically 10% from the measured ones, but small ones can be far off, and in four salts with nearly degenerate d orbitals Fe's Mössbauer splittings were mostly 1.6 to 3 times too large."}, "notes": ["The gradients are for atoms at rest. Vzz is the tensor's principal value of largest size. A coupling is the size of eQVzz/h, for the isotope's tabulated quadrupole moment Q (Stone, IAEA, INDC(NDS)-0833, 2021). A site's number counts its element's sites in the structure's order.", "Spin–orbit coupling is left out, which can move the gradients at and beside Yb and Ta. In our tests it moved some heavy elements' by next to nothing, and Bi's in Bi₂Se₃ by over half.", "The gradients are those of the magnetic state, whose order, uneven filling of the orbitals or slight distortion can give a site a gradient or an asymmetry that the structure's symmetry forbids. Where it makes a site's atoms differ, the largest is given. An NQR line leaves out the hyperfine field of that order, which would split it.", "The remaining notes are on the crystal's structure and ground state.", "r²SCAN binds trivalent Yb too weakly, by about 0.6 eV for each Yb atom beyond its usual error, and divalent YbCl₂ by 0.4, in our tests against measurement. It also puts Yb's filled 4f levels too high, which narrows the gap of a compound of divalent Yb or closes it.", "Beside the open 4f shell of trivalent Ce, Eu or Yb, the gap in r²SCAN usually opens at the 4f levels, and was 4 to 8 times too narrow in our tests on five oxides.", "With spin–orbit coupling a gap in r²SCAN is usually too narrow, so it needn't be nearer the real one than the gap without.", "r²SCAN can choose the wrong magnetic order, or give one to a crystal that really has none."], "caution": "Some of these results are doubtful; see the notes after them.", "values": {"sites": {"Yb": {"Vzz_1e21_V_per_m2": null}, "Ta": {"Vzz_1e21_V_per_m2": -24.9, "asymmetry": 0.22, "isotope": "181Ta", "quadrupole_coupling_size_MHz": 1910, "highest_NQR_line_MHz": 407}, "O1": {"Vzz_1e21_V_per_m2": -1.34, "asymmetry": 0.64, "Vzz_axis": "at 72° to its shortest bond (to Ta)", "isotope": "17O", "quadrupole_coupling_size_MHz": 0.827, "highest_NQR_line_MHz": 0.233}, "O2": {"Vzz_1e21_V_per_m2": -2.11, "asymmetry": 0.46, "Vzz_axis": "at 89° to its shortest bond (to Ta)", "isotope": "17O", "quadrupole_coupling_size_MHz": 1.31, "highest_NQR_line_MHz": 0.378}}}, "structure": {"cell": {"a": 6.937, "b": 10.814, "c": 5.037, "beta": 131.05}, "sites": [["Yb", "4e", 0, 0.1308, 0.25], ["Ta", "4e", 0, 0.6038, 0.25], ["O", "8f", 0.1614, 0.2876, 0.6629], ["O", "8f", 0.2448, 0.4693, 0.2149]], "relaxed_in": "r²SCAN", "starting_structure": "a calculated one from the Materials Project"}, "ground_state": {"method": "r²SCAN", "program": "dft", "energy_above_hull_meV_per_atom": 0, "magnetic_order": "ferromagnetic", "kind_of_order_is_decided_in_this_method": false}, "notes_on_the_results": {"notes": ["In 10²¹ V/m², Vzz comes out as +6.61 (asymmetry 0.91) at Yb. That isn't given as a value, since the f shell may be partly filled, and this calculation can't be relied on for which of its orbitals are filled.", "By Löwdin's projections, O1's p orbital along the axis of Vzz holds 1.66 electrons, and the two across it 1.63 each on average; O2's p orbital along the axis of Vzz holds 1.70 electrons, and the two across it 1.64 each on average. These counts move charge from anions to cations, so they compare only between sites with like neighbours, and to about 0.03 electron. In our tests an imbalance of under 0.2 electron followed the gradient poorly.", "Where the asymmetry is near 1, Vzz's sign and axis say little.", "The remaining notes are on the crystal's structure and ground state.", "The magnetic order is undecided, since the lowest states are too close to rank with confidence.", "The gap depends on the order: in r²SCAN and on the same k-points, another state, with opposed spins and no net moment, has a gap that is 0.12 eV wider."]}, "run_times": {"this_property": ["r²SCAN single point with electric field gradients (12 atoms, 288 k-points, spin-polarised): 40 s on 16 vCPUs (AMD EPYC).", "r²SCAN single point (12 atoms, 288 k-points, spin-polarised): 39 s on 16 vCPUs (AMD EPYC).", "Together these used 21 vCPU-minutes."]}}